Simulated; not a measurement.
{"formula": "Al2O3", "space_group": "Pna2_1", "property": "Raman spectrum", "method": {"name": "harmonic modes at Γ, from force constants, Born charges and Raman tensors by perturbation theory in r²SCAN, with Placzek's formula for a powder's areas at 532 nm and 300 K, off resonance", "program": "The DFT code, with our own scripts for the modes, their symmetries and their areas", "known_error": "In our tests on 40 insulators, half of 110 measured Raman lines were met within 1.4%, and nine in ten within 7%; the line of largest area was the one that is measured strongest in 8 of 10 crystals (whose spectra we took from memory), and no efficiency was set against a measured one."}, "notes": ["Strongest means of largest area. Widths aren't calculated, and a narrow line may stand taller.", "Only a few kinds of bond are examined in naming a mode's motion, so it may also stretch others.", "The remaining notes are on the crystal's structure and ground state.", "A real form can lie above another if it is made at high pressure or temperature. DFT can also misrank two forms, as r²SCAN puts rutile above anatase, and hcp Co above bcc.", "The gap in r²SCAN is typically 20 to 30% too narrow, by our tests."], "values": {"lines_allowed_by_symmetry": 117, "strongest_line_cm-1": 744, "strongest_line_percent_of_area": 11, "strongest_line_efficiency_1e-9_per_cm_per_sr": 1.9, "total_efficiency_1e-9_per_cm_per_sr": 19, "lines": [{"frequency_cm-1": 137, "symmetry": "A1", "area_percent_of_strongest": 52, "kinetic_energy_and_motion": "Al 53%, O 47%"}, {"frequency_cm-1": 146, "symmetry": "A2", "area_percent_of_strongest": 8, "kinetic_energy_and_motion": "O 55%, Al 45%"}, {"frequency_cm-1": 162, "symmetry": "B1", "area_percent_of_strongest": 3, "kinetic_energy_and_motion": "O 55%, Al 45%"}, {"frequency_cm-1": 177, "symmetry": "A2", "area_percent_of_strongest": 7, "kinetic_energy_and_motion": "O 53%, Al 47%"}, {"frequency_cm-1": 187, "symmetry": "B2", "area_percent_of_strongest": 15, "kinetic_energy_and_motion": "Al 61%, O 39%"}, {"frequency_cm-1": 187, "symmetry": "A1", "area_percent_of_strongest": 14, "kinetic_energy_and_motion": "Al 59%, O 41%"}, {"frequency_cm-1": 205, "symmetry": "B1", "area_percent_of_strongest": 3, "kinetic_energy_and_motion": "Al 55%, O 45%"}, {"frequency_cm-1": 209, "symmetry": "A1", "area_percent_of_strongest": 24, "kinetic_energy_and_motion": "Al 56%, O 44%"}, {"frequency_cm-1": 216, "symmetry": "A2", "area_percent_of_strongest": 4, "kinetic_energy_and_motion": "Al 65%, O 35%"}, {"frequency_cm-1": 236, "symmetry": "B2", "area_percent_of_strongest": 4, "kinetic_energy_and_motion": "Al 52%, O 48%"}, {"frequency_cm-1": 244, "symmetry": "A2", "area_percent_of_strongest": 4, "kinetic_energy_and_motion": "O 52%, Al 48%"}, {"frequency_cm-1": 254, "symmetry": "A1", "area_percent_of_strongest": 28, "kinetic_energy_and_motion": "Al 70%, O 30%"}, {"frequency_cm-1": 256, "symmetry": "B1", "area_percent_of_strongest": "<1", "kinetic_energy_and_motion": "Al 69%, O 31%"}, {"frequency_cm-1": 267, "symmetry": "B2", "area_percent_of_strongest": "<1", "kinetic_energy_and_motion": "Al 59%, O 41%"}, {"frequency_cm-1": 277, "symmetry": "A1", "area_percent_of_strongest": 2, "kinetic_energy_and_motion": "Al 76%, O 24%"}, {"frequency_cm-1": 278, "symmetry": "A2", "area_percent_of_strongest": 2, "kinetic_energy_and_motion": "O 61%, Al 39%"}, {"frequency_cm-1": 292, "symmetry": "B1", "area_percent_of_strongest": 6, "kinetic_energy_and_motion": "Al 66%, O 34%"}, {"frequency_cm-1": 292, "symmetry": "A1", "area_percent_of_strongest": 7, "kinetic_energy_and_motion": "Al 54%, O 46%"}, {"frequency_cm-1": 297, "symmetry": "B2", "area_percent_of_strongest": 3, "kinetic_energy_and_motion": "Al 73%, O 27%"}, {"frequency_cm-1": 301, "symmetry": "A2", "area_percent_of_strongest": 1, "kinetic_energy_and_motion": "Al 62%, O 38%"}, {"frequency_cm-1": 302, "symmetry": "B2", "area_percent_of_strongest": 4, "kinetic_energy_and_motion": "Al 62%, O 38%"}, {"frequency_cm-1": 308, "symmetry": "B1", "area_percent_of_strongest": "<1", "kinetic_energy_and_motion": "O 57%, Al 43%"}, {"frequency_cm-1": 313, "symmetry": "A1", "area_percent_of_strongest": 10, "kinetic_energy_and_motion": "O 55%, Al 45%"}, {"frequency_cm-1": 320, "symmetry": "A2", "area_percent_of_strongest": 3, "kinetic_energy_and_motion": "O 60%, Al 40%"}, {"frequency_cm-1": 320, "symmetry": "B2", "area_percent_of_strongest": 4, "kinetic_energy_and_motion": "Al 55%, O 45%"}, {"frequency_cm-1": 330, "symmetry": "A1", "area_percent_of_strongest": 32, "kinetic_energy_and_motion": "O 75%, Al 25%"}, {"frequency_cm-1": 332, "symmetry": "B1", "area_percent_of_strongest": 2, "kinetic_energy_and_motion": "O 56%, Al 44%"}, {"frequency_cm-1": 334, "symmetry": "B2", "area_percent_of_strongest": 8, "kinetic_energy_and_motion": "O 82%, Al 18%"}, {"frequency_cm-1": 336, "symmetry": "A2", "area_percent_of_strongest": "<1", "kinetic_energy_and_motion": "Al 82%, O 18%"}, {"frequency_cm-1": 343, "symmetry": "B1", "area_percent_of_strongest": 4, "kinetic_energy_and_motion": "O 61%, Al 39%"}, {"frequency_cm-1": 347, "symmetry": "A1", "area_percent_of_strongest": 7, "kinetic_energy_and_motion": "O 65%, Al 35%"}, {"frequency_cm-1": 354, "symmetry": "A2", "area_percent_of_strongest": 2, "kinetic_energy_and_motion": "O 54%, Al 46%"}, {"frequency_cm-1": 356, "symmetry": "B1", "area_percent_of_strongest": "<1", "kinetic_energy_and_motion": "O 57%, Al 43%"}, {"frequency_cm-1": 362, "symmetry": "B2", "area_percent_of_strongest": 1, "kinetic_energy_and_motion": "O 56%, Al 44%"}, {"frequency_cm-1": 364, "symmetry": "B1", "area_percent_of_strongest": 1, "kinetic_energy_and_motion": "O 53%, Al 47%"}, {"frequency_cm-1": 364, "symmetry": "A2", "area_percent_of_strongest": "<1", "kinetic_energy_and_motion": "Al 71%, O 29%"}, {"frequency_cm-1": 381, "symmetry": "B2", "area_percent_of_strongest": 1, "kinetic_energy_and_motion": "Al 51%, O 49%"}, {"frequency_cm-1": 401, "symmetry": "B2", "area_percent_of_strongest": 1, "kinetic_energy_and_motion": "Al 51%, O 49%"}, {"frequency_cm-1": 401, "symmetry": "B1", "area_percent_of_strongest": 7, "kinetic_energy_and_motion": "O 67%, Al 33%"}, {"frequency_cm-1": 401, "symmetry": "A2", "area_percent_of_strongest": 1, "kinetic_energy_and_motion": "O 63%, Al 37%"}, {"frequency_cm-1": 404, "symmetry": "A1", "area_percent_of_strongest": 12, "kinetic_energy_and_motion": "O 76%, Al 24%"}, {"frequency_cm-1": 408, "symmetry": "B1", "area_percent_of_strongest": 3, "kinetic_energy_and_motion": "O 80%, Al 20%"}, {"frequency_cm-1": 413, "symmetry": "A1", "area_percent_of_strongest": 11, "kinetic_energy_and_motion": "O 74%, Al 26%; stretches Al–O"}, {"frequency_cm-1": 416, "symmetry": "A2", "area_percent_of_strongest": 3, "kinetic_energy_and_motion": "O 62%, Al 38%"}, {"frequency_cm-1": 416, "symmetry": "A1", "area_percent_of_strongest": 29, "kinetic_energy_and_motion": "Al 53%, O 47%"}, {"frequency_cm-1": 421, "symmetry": "B2", "area_percent_of_strongest": 4, "kinetic_energy_and_motion": "O 53%, Al 47%"}, {"frequency_cm-1": 421, "symmetry": "B1", "area_percent_of_strongest": 11, "kinetic_energy_and_motion": "Al 56%, O 44%"}, {"frequency_cm-1": 435, "symmetry": "B1", "area_percent_of_strongest": "<1", "kinetic_energy_and_motion": "Al 70%, O 30%"}, {"frequency_cm-1": 451, "symmetry": "B1", "area_percent_of_strongest": 4, "kinetic_energy_and_motion": "O 66%, Al 34%"}, {"frequency_cm-1": 454, "symmetry": "B2", "area_percent_of_strongest": 7, "kinetic_energy_and_motion": "O 64%, Al 36%"}, {"frequency_cm-1": 455, "symmetry": "A1", "area_percent_of_strongest": 18, "kinetic_energy_and_motion": "O 85%"}, {"frequency_cm-1": 457, "symmetry": "A2", "area_percent_of_strongest": "<1", "kinetic_energy_and_motion": "Al 71%, O 29%; stretches Al–O"}, {"frequency_cm-1": 458, "symmetry": "B2", "area_percent_of_strongest": 3, "kinetic_energy_and_motion": "O 70%, Al 30%; stretches Al–O"}, {"frequency_cm-1": 467, "symmetry": "B1", "area_percent_of_strongest": 2, "kinetic_energy_and_motion": "O 56%, Al 44%"}, {"frequency_cm-1": 474, "symmetry": "A1", "area_percent_of_strongest": 1, "kinetic_energy_and_motion": "O 63%, Al 37%; stretches Al–O"}, {"frequency_cm-1": 477, "symmetry": "A2", "area_percent_of_strongest": 1, "kinetic_energy_and_motion": "O 58%, Al 42%"}, {"frequency_cm-1": 484, "symmetry": "B2", "area_percent_of_strongest": "<1", "kinetic_energy_and_motion": "O 52%, Al 48%"}, {"frequency_cm-1": 485, "symmetry": "A2", "area_percent_of_strongest": 3, "kinetic_energy_and_motion": "O 65%, Al 35%"}, {"frequency_cm-1": 487, "symmetry": "A2", "area_percent_of_strongest": 2, "kinetic_energy_and_motion": "Al 63%, O 37%"}, {"frequency_cm-1": 491, "symmetry": "B1", "area_percent_of_strongest": 2, "kinetic_energy_and_motion": "O 59%, Al 41%"}, {"frequency_cm-1": 492, "symmetry": "A1", "area_percent_of_strongest": "<1", "kinetic_energy_and_motion": "O 60%, Al 40%; stretches Al–O"}, {"frequency_cm-1": 502, "symmetry": "B1", "area_percent_of_strongest": "<1", "kinetic_energy_and_motion": "Al 68%, O 32%"}, {"frequency_cm-1": 503, "symmetry": "B2", "area_percent_of_strongest": 2, "kinetic_energy_and_motion": "O 62%, Al 38%; stretches Al–O"}, {"frequency_cm-1": 504, "symmetry": "A2", "area_percent_of_strongest": 3, "kinetic_energy_and_motion": "O 68%, Al 32%"}, {"frequency_cm-1": 509, "symmetry": "A1", "area_percent_of_strongest": 3, "kinetic_energy_and_motion": "Al 65%, O 35%"}, {"frequency_cm-1": 531, "symmetry": "A1", "area_percent_of_strongest": 21, "kinetic_energy_and_motion": "Al 73%, O 27%"}, {"frequency_cm-1": 532, "symmetry": "B2", "area_percent_of_strongest": 5, "kinetic_energy_and_motion": "Al 67%, O 33%"}, {"frequency_cm-1": 539, "symmetry": "B1", "area_percent_of_strongest": 2, "kinetic_energy_and_motion": "O 52%, Al 48%"}, {"frequency_cm-1": 548, "symmetry": "B2", "area_percent_of_strongest": 6, "kinetic_energy_and_motion": "O 59%, Al 41%"}, {"frequency_cm-1": 552, "symmetry": "A1", "area_percent_of_strongest": 20, "kinetic_energy_and_motion": "Al 52%, O 48%"}, {"frequency_cm-1": 552, "symmetry": "A2", "area_percent_of_strongest": 1, "kinetic_energy_and_motion": "O 69%, Al 31%"}, {"frequency_cm-1": 555, "symmetry": "B1", "area_percent_of_strongest": 4, "kinetic_energy_and_motion": "O 77%, Al 23%"}, {"frequency_cm-1": 557, "symmetry": "A2", "area_percent_of_strongest": 7, "kinetic_energy_and_motion": "O 82%, Al 18%"}, {"frequency_cm-1": 562, "symmetry": "A1", "area_percent_of_strongest": 11, "kinetic_energy_and_motion": "O 81%, Al 19%"}, {"frequency_cm-1": 565, "symmetry": "B2", "area_percent_of_strongest": 4, "kinetic_energy_and_motion": "Al 59%, O 41%"}, {"frequency_cm-1": 566, "symmetry": "A2", "area_percent_of_strongest": 6, "kinetic_energy_and_motion": "O 74%, Al 26%"}, {"frequency_cm-1": 572, "symmetry": "B2", "area_percent_of_strongest": 2, "kinetic_energy_and_motion": "O 63%, Al 37%"}, {"frequency_cm-1": 578, "symmetry": "A1", "area_percent_of_strongest": 30, "kinetic_energy_and_motion": "O 68%, Al 32%"}, {"frequency_cm-1": 591, "symmetry": "B1", "area_percent_of_strongest": 3, "kinetic_energy_and_motion": "O 69%, Al 31%; stretches Al–O"}, {"frequency_cm-1": 596, "symmetry": "B2", "area_percent_of_strongest": 1, "kinetic_energy_and_motion": "O 67%, Al 33%"}, {"frequency_cm-1": 616, "symmetry": "A2", "area_percent_of_strongest": 3, "kinetic_energy_and_motion": "O 70%, Al 30%; stretches Al–O"}, {"frequency_cm-1": 617, "symmetry": "A1", "area_percent_of_strongest": 8, "kinetic_energy_and_motion": "O 57%, Al 43%; stretches Al–O"}, {"frequency_cm-1": 619, "symmetry": "A1", "area_percent_of_strongest": 4, "kinetic_energy_and_motion": "O 55%, Al 45%; stretches Al–O"}, {"frequency_cm-1": 628, "symmetry": "B2", "area_percent_of_strongest": "<1", "kinetic_energy_and_motion": "O 71%, Al 29%; stretches Al–O"}, {"frequency_cm-1": 629, "symmetry": "B1", "area_percent_of_strongest": "<1", "kinetic_energy_and_motion": "O 79%, Al 21%; stretches Al–O"}, {"frequency_cm-1": 640, "symmetry": "A2", "area_percent_of_strongest": 3, "kinetic_energy_and_motion": "O 54%, Al 46%; stretches Al–O"}, {"frequency_cm-1": 642, "symmetry": "B1", "area_percent_of_strongest": 1, "kinetic_energy_and_motion": "O 74%, Al 26%; stretches Al–O"}, {"frequency_cm-1": 658, "symmetry": "B2", "area_percent_of_strongest": 12, "kinetic_energy_and_motion": "O 74%, Al 26%; stretches Al–O"}, {"frequency_cm-1": 669, "symmetry": "A1", "area_percent_of_strongest": 44, "kinetic_energy_and_motion": "O 79%, Al 21%; stretches Al–O"}, {"frequency_cm-1": 670, "symmetry": "A2", "area_percent_of_strongest": 6, "kinetic_energy_and_motion": "O 60%, Al 40%; stretches Al–O"}, {"frequency_cm-1": 688, "symmetry": "B1", "area_percent_of_strongest": 7, "kinetic_energy_and_motion": "O 86%; stretches Al–O"}, {"frequency_cm-1": 700, "symmetry": "B2", "area_percent_of_strongest": "<1", "kinetic_energy_and_motion": "O 85%; stretches Al–O"}, {"frequency_cm-1": 705, "symmetry": "A2", "area_percent_of_strongest": 12, "kinetic_energy_and_motion": "O 74%, Al 26%; stretches Al–O"}, {"frequency_cm-1": 710, "symmetry": "B2", "area_percent_of_strongest": 7, "kinetic_energy_and_motion": "O 86%; stretches Al–O"}, {"frequency_cm-1": 719, "symmetry": "A2", "area_percent_of_strongest": "<1", "kinetic_energy_and_motion": "O 74%, Al 26%; stretches Al–O"}, {"frequency_cm-1": 725, "symmetry": "A1", "area_percent_of_strongest": 20, "kinetic_energy_and_motion": "O 71%, Al 29%; stretches Al–O"}, {"frequency_cm-1": 732, "symmetry": "A2", "area_percent_of_strongest": 25, "kinetic_energy_and_motion": "O 84%, Al 16%; stretches Al–O"}, {"frequency_cm-1": 734, "symmetry": "A1", "area_percent_of_strongest": 18, "kinetic_energy_and_motion": "O 80%, Al 20%; stretches Al–O"}, {"frequency_cm-1": 734, "symmetry": "B2", "area_percent_of_strongest": 3, "kinetic_energy_and_motion": "O 83%, Al 17%; stretches Al–O"}, {"frequency_cm-1": 741, "symmetry": "B1", "area_percent_of_strongest": 2, "kinetic_energy_and_motion": "O 87%; stretches Al–O"}, {"frequency_cm-1": 744, "symmetry": "A1", "area_percent_of_strongest": 100, "kinetic_energy_and_motion": "O 89%; stretches Al–O"}, {"frequency_cm-1": 758, "symmetry": "A2", "area_percent_of_strongest": "<1", "kinetic_energy_and_motion": "O 88%; stretches Al–O"}, {"frequency_cm-1": 765, "symmetry": "B2", "area_percent_of_strongest": 5, "kinetic_energy_and_motion": "O 82%, Al 18%; stretches Al–O"}, {"frequency_cm-1": 769, "symmetry": "B1", "area_percent_of_strongest": 2, "kinetic_energy_and_motion": "O 82%, Al 18%; stretches Al–O"}, {"frequency_cm-1": 779, "symmetry": "B1", "area_percent_of_strongest": 3, "kinetic_energy_and_motion": "O 70%, Al 30%; stretches Al–O"}, {"frequency_cm-1": 782, "symmetry": "A2", "area_percent_of_strongest": 5, "kinetic_energy_and_motion": "O 98%; stretches Al–O"}, {"frequency_cm-1": 785, "symmetry": "B2", "area_percent_of_strongest": 4, "kinetic_energy_and_motion": "O 81%, Al 19%; stretches Al–O"}, {"frequency_cm-1": 788, "symmetry": "A1", "area_percent_of_strongest": 31, "kinetic_energy_and_motion": "O 74%, Al 26%; stretches Al–O"}, {"frequency_cm-1": 793, "symmetry": "A1", "area_percent_of_strongest": 11, "kinetic_energy_and_motion": "O 84%, Al 16%; stretches Al–O"}, {"frequency_cm-1": 815, "symmetry": "B2", "area_percent_of_strongest": 5, "kinetic_energy_and_motion": "O 79%, Al 21%; stretches Al–O"}, {"frequency_cm-1": 817, "symmetry": "A2", "area_percent_of_strongest": 4, "kinetic_energy_and_motion": "O 73%, Al 27%; stretches Al–O"}, {"frequency_cm-1": 817, "symmetry": "B1", "area_percent_of_strongest": 10, "kinetic_energy_and_motion": "O 64%, Al 36%; stretches Al–O"}, {"frequency_cm-1": 835, "symmetry": "B1", "area_percent_of_strongest": 8, "kinetic_energy_and_motion": "O 64%, Al 36%; stretches Al–O"}, {"frequency_cm-1": 839, "symmetry": "B2", "area_percent_of_strongest": 11, "kinetic_energy_and_motion": "O 72%, Al 28%; stretches Al–O"}, {"frequency_cm-1": 845, "symmetry": "A1", "area_percent_of_strongest": 35, "kinetic_energy_and_motion": "O 75%, Al 25%; stretches Al–O"}, {"frequency_cm-1": 866, "symmetry": "A2", "area_percent_of_strongest": 5, "kinetic_energy_and_motion": "O 63%, Al 37%; stretches Al–O"}, {"frequency_cm-1": 920, "symmetry": "B1", "area_percent_of_strongest": 10, "kinetic_energy_and_motion": "O 68%, Al 32%; stretches Al–O"}], "optical_modes_by_where_symmetry_allows_them": {"Raman": "30A2", "Raman and infrared": "29A1 + 29B1 + 29B2"}, "mean_electronic_permittivity": 3.03}, "measured": ["Measured on Al2O3 (phase not stated): electronic permittivity 3.1 (from n squared).", "Measured on Al2O3 (amorphous): electronic permittivity 3.2.", "Measured on Al2O3 (phase not stated): electronic permittivity 3.1."], "structure": {"cell": {"a": 4.837, "b": 8.312, "c": 8.937}, "sites": [["Al", "4a", 0.1732, 0.0305, 0], ["Al", "4a", 0.1837, 0.66, 0.0098], ["Al", "4a", 0.1861, 0.346, 0.7881], ["Al", "4a", 0.177, 0.3476, 0.2007], ["O", "4a", 0.0204, 0.8243, 0.1288], ["O", "4a", 0.0216, 0.4881, 0.6353], ["O", "4a", 0.0186, 0.1685, 0.1411], ["O", "4a", 0.1567, 0.6686, 0.3742], ["O", "4a", 0.157, 0.999, 0.4054], ["O", "4a", 0.1567, 0.3388, 0.3997]], "relaxed_in": "r²SCAN", "starting_structure": "a measured one from the Crystallography Open Database"}, "ground_state": {"method": "r²SCAN", "program": "dft", "energy_above_hull_meV_per_atom": 25, "magnetic_order": "none"}, "notes_on_the_results": {"notes": ["In the vibration at 744 cm⁻¹, with the largest move of an atom taken as 0.1 Å, the first-order changes of length include −0.09 to +0.11 Å for Al–O (1.74 to 2.02 Å long, and changing most at 1.81).", "For the three strongest lines, the sites with at least 15% of the kinetic energy are: O4 (31%) and O3 (30%) in the A1 line at 744 cm⁻¹; Al1 (16%) and Al2 (15%) in the A1 line at 137 cm⁻¹; O5 (52%) in the A1 line at 669 cm⁻¹. An element's sites are numbered in the structure's order.", "Polar modes are given at their transverse frequencies, with only the Raman area that is scattered within about 15 cm⁻¹ of those. Their longitudinal and oblique waves scatter at other frequencies, up to 952 cm⁻¹, and are left out of the lines, the total and the shares.", "A separate calculation of its harmonic spectrum, by frozen waves, found no imaginary mode at its own wavevectors.", "The remaining notes are on the crystal's structure and ground state.", "The crystal lies 25 meV per atom above another structure of this formula, a measured one (COD 2300448) in space group R-3c."]}, "run_times": {"this_property": ["r²SCAN DFPT Γ-point phonons, permittivity and Born charges with their ground state (40 atoms, 24 k-points, further k-points of its own for the field's response): 94 s on 16 vCPUs (AMD EPYC).", "r²SCAN DFPT Raman tensors and χ⁽²⁾ with their ground state (40 atoms, 16 k-points, 45-point k-mesh for the density and further k-points of its own for the field's response): 96 s on 16 vCPUs (AMD EPYC).", "Together these used 51 vCPU-minutes."]}}